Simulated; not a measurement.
{"formula": "BaCuPd2F8", "space_group": "P-1", "property": "dielectric response", "method": {"name": "r²SCAN finite displacements for the vibrations and the Born charges, by forces and Berry phases, and HSE06 perturbation theory for the electronic permittivity, at 0 K, in its magnetic order", "program": "dft", "known_error": "In our tests of this method on magnetic insulators in which HSE06 gave a value, most of them with a U, the electronic permittivity was typically 5% from the measured one (12 crystals, whose mean errors reached 10%), and the static one typically 7% (15, many measured at room temperature, whose mean errors reached 21%)."}, "notes": ["Perturbation theory here doesn't take r²SCAN with spin, so the electronic permittivity is HSE06's, on the same structure.", "The indices and the reflectance, at normal incidence, hold well below the gap and above the vibrations, and the polarisability is by Clausius and Mossotti's relation. A single permittivity is a mean over directions, and the single index and the reflectance follow from the mean electronic permittivity. The principal indices are listed lowest first, and the birefringence is their spread.", "Tensors have x along a and y in the plane of a and b, and a Born tensor is that of the atom at its site's listed position, with a row for each direction of the field. An element's sites are numbered in the structure's order.", "The listed frequencies are harmonic, at Γ and transverse, with each degenerate set given once. Stability away from Γ wasn't calculated.", "The remaining notes are on the crystal's structure and ground state.", "r²SCAN can choose the wrong magnetic order, or give one to a crystal that really has none."], "caution": "Some of these results are doubtful; see the notes after them.", "structure": {"cell": {"a": 4.52, "b": 4.954, "c": 8.015, "alpha": 85.32, "beta": 91.62, "gamma": 86.61}, "sites": [["Ba", "1a", 0, 0, 0], ["Cu", "1b", 0, 0, 0.5], ["Pd", "2i", 0.4344, 0.4876, 0.2839], ["F", "2i", 0.1103, 0.7676, 0.3183], ["F", "2i", 0.2228, 0.7649, 0.7435], ["F", "2i", 0.3151, 0.23, 0.4684], ["F", "2i", 0.4594, 0.2643, 0.9066]], "relaxed_in": "r²SCAN", "starting_structure": "a calculated one from the Alexandria database"}, "values": {"static_permittivity": 6.44, "electronic_permittivity": 2.69, "ionic_permittivity": 3.75, "refractive_index": 1.64, "principal_refractive_indices": [1.555, 1.674, 1.687], "birefringence": 0.133, "reflectance_below_the_gap": 0.059, "electronic_polarisability_Å3_per_formula_unit": 15.3, "static_permittivity_tensor": [[6.36, -0.66, 0.13], [-0.66, 6.76, -0.72], [0.13, -0.72, 6.19]], "electronic_permittivity_tensor": [[2.68, -0.08, -0.18], [-0.08, 2.74, -0.12], [-0.18, -0.12, 2.64]], "born_charges_e": [{"site": "Ba", "mean": 2.98, "tensor": [[3.01, -0.12, -0.52], [-0.06, 2.54, 0], [-0.24, -0.23, 3.38]]}, {"site": "Cu", "mean": 2.28, "tensor": [[2.46, 0.04, -0.17], [0.45, 2.6, 0.06], [-0.33, 0.02, 1.78]]}, {"site": "Pd", "mean": 1.7, "tensor": [[1.69, -0.56, -0.63], [-0.68, 1.96, -0.72], [-0.58, -0.63, 1.45]]}, {"site": "F1", "mean": -1.05, "tensor": [[-0.93, 0.61, 0.13], [0.63, -1.3, -0.26], [0.1, -0.16, -0.9]]}, {"site": "F2", "mean": -1.15, "tensor": [[-1.43, 0.77, 0.17], [0.7, -1.15, -0.12], [0.14, -0.19, -0.87]]}, {"site": "F3", "mean": -0.92, "tensor": [[-0.97, -0.48, 0.26], [-0.6, -1.0, 0.5], [0.24, 0.37, -0.79]]}, {"site": "F4", "mean": -1.21, "tensor": [[-1.08, -0.3, 0.41], [-0.24, -1.06, 0.57], [0.38, 0.71, -1.47]]}], "infrared_active_frequencies_cm-1": [64, 80, 97, 113, 137, 171, 179, 196, 198, 205, 238, 251, 316, 374, 467, 488, 508, 545], "permittivity_that_each_adds": [0.41, 0.17, 0.3, 0.94, 0.48, 0.09, 0.09, 0.09, 0.17, 0.05, 0.02, 0.1, 0.08, 0.07, 0.1, 0.34, 0.12, 0.15], "other_optical_frequencies_cm-1": [83, 89, 102, 129, 164, 195, 207, 240, 247, 296, 310, 436, 483, 525, 545], "highest_polar_longitudinal_frequency_cm-1": 613}, "ground_state": {"method": "r²SCAN", "program": "dft", "energy_above_hull_meV_per_atom": 63, "magnetic_order": "antiferromagnetic"}, "notes_on_the_results": {"notes": ["Of the 3.75 that the ions add to the mean permittivity, 0.94 comes from the vibration at 113 cm⁻¹ (kinetic energy 30% Ba, 28% F, 22% Cu and 21% Pd), 0.48 from that at 137 cm⁻¹ (46% Ba, 26% Cu, 18% F and 10% Pd) and 0.41 from that at 64 cm⁻¹ (60% Ba, 20% F and 13% Cu). The polar vibrations' mean frequency, weighted by what each adds and taken over inverse squares, is 117 cm⁻¹.", "The lowest optical vibration's kinetic energy is 60% Ba, 20% F and 13% Cu, and the highest one's 85% F.", "Where the gap without exact exchange is narrow or closed, as it is here, HSE06's electronic permittivity can be far off.", "The structure's symmetry forbids piezoelectricity.", "For comparison, the crystal was relaxed again and calculated wholly in PBEsol, with a U of 7 eV on Cu. Its volume there is 0.1% smaller. Its gap on the k-mesh is then 0.89 eV. That gives a mean electronic permittivity of 3.95 and a static one of 8.05, with the lowest vibration at 64 cm⁻¹. That relaxation, and any run in PBEsol with phonons or Berry phases, count in this record's times, but not in its values.", "The remaining notes are on the crystal's structure and ground state.", "Without a U, the gap in r²SCAN of a compound with moments on an open d shell can be several times too narrow."]}, "run_times": {"this_property": ["r²SCAN finite-difference Γ-point phonons with their ground state (24 atoms, 72 k-points, spin-polarised): 15 min on 16 vCPUs (AMD EPYC).", "r²SCAN single point with Berry-phase polarisation, 37 runs (24 atoms, 160 k-points, spin-polarised): 42 s to 3.8 min each on 16 vCPUs, summing to 72 min.", "HSE06 single point (24 atoms, 24 k-points, spin-polarised): 93 s on 16 vCPUs (Intel Xeon).", "HSE06 DFPT permittivity and Born charges with their ground state (24 atoms, 24 k-points, further k-points of its own for the field's response, spin-polarised): 22 min on 32 vCPUs (Intel Xeon).", "PBEsol+U single point, 4 runs (24 atoms, spin-polarised): from 6 s to 22 s (both of those: 30 k-points) on 16 vCPUs, summing to 54 s.", "PBEsol+U single point, 2 runs (24 atoms, 16 k-points, spin-polarised, light settings): 13 to 14 s each on 4 vCPUs (Intel Xeon).", "PBEsol+U search for the lowest filling of the orbitals, 2 runs (24 atoms, 8 k-points, spin-polarised, light settings): 12 to 20 s each on 4 vCPUs (Intel Xeon).", "PBEsol+U relaxation (24 atoms, 60 k-points, spin-polarised, 8 steps): 23 s on 16 vCPUs (AMD EPYC).", "PBEsol+U single point with band energies, 2 runs (24 atoms, 108 k-points, spin-polarised): 17 s (bands at 52 k-points) and 1.8 min (bands at 202 k-points) on 16 vCPUs.", "PBEsol+U DFPT Γ-point phonons, permittivity and Born charges with their ground state (24 atoms, 72 k-points, further k-points of its own for the field's response, spin-polarised): 10 min on 16 vCPUs (Intel Xeon).", "Together these used 39 vCPU-hours."]}}